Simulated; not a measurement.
{"formula": "CdSbP", "space_group": "C2", "property": "piezoelectric response", "method": {"name": "r²SCAN+rVV10, from the Berry phases and stresses of strained cells, the Born charges and the vibrations at Γ, at 0 K, with the response to a field in r²SCAN", "program": "dft", "known_error": "In our tests of r²SCAN on three crystals like wurtzite, d₃₃ was 2 to 20% from the measured one, and a soft crystal's coefficients, or those whose electrons' and atoms' parts largely cancel, can be much further off."}, "notes": ["The coefficients are the independent ones of one domain, in Voigt's notation, with x along a and y in the plane of a and b. e is for a held strain, and d for a free crystal. Both change sign in the inverted crystal.", "The values leave out spin–orbit coupling."], "caution": "The crystal's structure or ground state is in some doubt; see the notes after the results.", "values": {"largest_longitudinal_e_C_per_m2": 0.25, "largest_longitudinal_d_pC_per_N": 2.1, "largest_shear_d_pC_per_N": 6.9, "size_of_hydrostatic_d_pC_per_N": 5.3, "largest_longitudinal_g_mV_m_per_N": 12.1, "largest_thickness_coupling_k2_percent": 0.7, "largest_shear_thickness_coupling_k2_percent": 1.4, "largest_clamped_film_e31f_C_per_m2": 0.78, "largest_harvesting_figure_GPa": 3.6, "e_C_per_m2": {"e14": -0.01, "e16": -0.05, "e21": -0.31, "e22": 0.05, "e23": -0.55, "e25": 0.31, "e34": 0.0, "e36": -0.13}, "d_pC_per_N": {"d14": -1.1, "d16": -1.4, "d21": -2.7, "d22": 2.1, "d23": -4.8, "d25": 6.2, "d34": 2.0, "d36": -4.0}, "elastic_constants_GPa": {"C11": 78.5, "C12": 33.5, "C13": 27.4, "C22": 78.8, "C23": 9.1, "C33": 85.1, "C44": 6.4, "C55": 34.9, "C66": 33.7, "C15": -6.4, "C25": 2.1, "C35": -15.1, "C46": 2.4}}, "structure": {"cell": {"a": 4.75, "b": 11.494, "c": 6.212, "beta": 111.72}, "sites": [["Cd", "2a", 0, 0, 0], ["Cd", "2b", 0, 0.3053, 0.5], ["Sb", "4c", 0.0273, 0.6653, 0.7815], ["P", "4c", 0.1934, 0.358, 0.1681]], "relaxed_in": "r²SCAN+rVV10", "starting_structure": "a calculated one from the Alexandria database"}, "ground_state": {"method": "r²SCAN+rVV10", "program": "dft", "energy_above_hull_meV_per_atom": 64, "magnetic_order": "none"}, "notes_on_the_results": {"notes": ["The longitudinal e is largest in size along (x, y, z) = (−0.46, 0.56, 0.69), at −0.25 C/m². Of that, −0.05 comes from the electrons with the atoms held, and −0.20 from the atoms' shifts, to which the vibration at 54 cm⁻¹ (66% Cd and 28% Sb, by kinetic energy) gives −0.22.", "A plate's most nearly longitudinal thickness vibration has a coupling k² of up to 0.7%, with the plate's normal along (x, y, z) = (−0.15, 0.67, 0.73). Along it, the static permittivity with the cell held is 21.6, and the stiffness against stretching is 57 GPa. A shear thickness vibration's k² is up to 1.4%, with the normal along (x, y, z) = (−0.46, 0.81, 0.35). Its motion is along (x, y, z) = (−0.51, −0.56, 0.65), with an e of 0.30 C/m² in size and a stiffness at zero field of 34.2 GPa. The static permittivity along that normal is 20.1.", "In a film that its substrate holds in the plane, the transverse coefficient e₃₁,f, which is the charge on its faces for a stretch in the plane, is up to 0.78 C/m² in size, with the film's normal along b. With that normal, e₃₁,f is −0.78 C/m² for a stretch along (x, y, z) = (−0.57, 0.00, 0.82), against −0.11 for one across that. Of the −0.78, +0.01 comes from the electrons with the atoms held, and −0.79 from the atoms' shifts. The harvesting figure e₃₁,f²/ε is up to 3.6 GPa, with the normal along b, where the film's relative permittivity is 19.1.", "In size, the largest longitudinal d is 2.1 pC/N, along b. The largest voltage coefficient g of a plate with electrodes on its faces, which is d over the free crystal's permittivity, both along its normal, is 12.1 mV m/N, along b. The largest shear coefficient of any cut is 6.9 pC/N in size, with the field along (x, y, z) = (0.38, 0.84, 0.38), and the shear in the plane normal to the field. The hydrostatic coefficient, which is the polarisation that an equal pressure on all sides gives, is 5.3 pC/N in size. For a field along the polar axis, in whichever sense gives the larger result, the least of the three principal strain coefficients is −2.1 pC/N.", "The remaining notes are on the crystal's structure and ground state.", "In r²SCAN+rVV10, a gap as narrow as this crystal's is often half the real one, or less."]}, "run_times": {"this_property": ["r²SCAN+rVV10 finite-difference Γ-point phonons with their ground state (6 atoms, 160 k-points): 57 s on 16 vCPUs (AMD EPYC).", "r²SCAN DFPT permittivity and Born charges with their ground state (6 atoms, 160 k-points, 1,089-point k-mesh for the density and further k-points of its own for the field's response): 2.4 min on 16 vCPUs (Intel Xeon).", "r²SCAN+rVV10 single point with Berry-phase polarisation, 9 runs (6 atoms, 4,536 k-points): 2.5 to 8.2 min each on 16 vCPUs (Intel Xeon), summing to 52 min.", "Together these used 15 vCPU-hours."]}}